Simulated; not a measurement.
{"title": "Diffusion of La through Hf, by vacancies", "series": ["Guests in Hf, on the host's site", "La in elemental metals, on the host's site"], "method": "Plane-wave PAW DFT in our DFT code, in a neutral periodic cell of the ideal crystal, of fixed size, at 0 K, with no zero-point energy or spin–orbit coupling. The learned potential PET-MAD-S 1.6 proposed starting structures, and gives none of the values. r²SCAN relaxed them with quicker settings: a 2×2×2 k-mesh, a smearing of 0.2 eV, coarser grids, larger cores for a host's late metals, and plane waves that fade out around 390 eV. r²SCAN's energies are single points at those structures, on a 5×5×5 mesh (interpolated from a coarser one) with that cutoff at 390 eV and a search for lower electronic and magnetic states, and are extrapolated from a smearing of 0.1 eV to none. PBEsol, RPBE and optB86b-vdW gave single points on the coarse mesh, with spin only where r²SCAN has moments and with those structures stretched to each one's own lattice, and take r²SCAN's correction for the mesh.", "search": "The potential found 8 forms and tried 55 paths between them. r²SCAN then made 10 relaxations, screened the saddles that could matter by single points, and made 10 climbing-image elastic bands, from bent starts. No saddle's vibrations were calculated. The search allows one vacancy, within 5.7 Å of the guest, and at most one host atom on a wrong site, so it leaves out clusters of vacancies. This is diffusion through the perfect lattice, while in a real film grain boundaries are often much faster.", "definitions": "The migration barrier is the highest saddle of the lowest path found on which the guest can travel without end, over the defect's lowest form. The pair has to travel as a whole, so the vacancy must also get round the guest, or leave it and come back. A binding energy is positive where the two attract. The activation energies are the highest saddle over the lone guest on its site, with and without the cost of making the vacancy, and hold at low temperature while few guests are paired. But where a vacancy costs less than the binding energy, most guests on these sites are paired in equilibrium, so the one with equilibrium vacancies counts from the pair, and equals the migration barrier. Clusters aren't allowed for. A guest that prefers another sort of site has to pay that difference too. A removed host atom joins the host. A relaxation volume is by how much the defect would swell the crystal at a fixed shape (which the bulk modulus also assumes), and directions are on the conventional cell's three axes.", "known_errors": "Against measurements, the main method's activation energies were 7% off on average (0.23 eV, and at worst 32% too low, for Pt in Pt) for self-diffusion in 9 metals, and 6% off on average (0.22 eV, and at worst 17% too high, for Al in Zr) for 14 solutes in Ni, W, Ti and Zr. Differences between guests in one host were off by 0.28 eV, which is 74% of their mean size, and 10 of the 11 over 0.3 eV had the right sign. That misses our mark for the differences. The barrier wasn't checked apart from the other terms. In tests, a final mesh 1.6 times as dense moved 9 barriers by 0.01 eV on average (0.4% of their size, and 0.03 eV at most), and 21 vacancies' formation energies by 0.03 eV on average (1.4% of their size, and 0.13 eV at most). Cells of twice the size moved 14 barriers by 0.09 eV on average (3.0% of their size, and 0.39 eV at most), and 12 vacancies' formation energies by 0.07 eV on average (2.3% of their size, and 0.29 eV at most). VASP in our DFT code's place moved 7 barriers by 0.01 eV on average (0.3% of their size, and 0.02 eV at most), and 4 vacancies' formation energies by 0.01 eV on average (0.3% of their size, and 0.02 eV at most). The search can miss a lower path or form. Of 53 routes that a test searched again, twice as hard and with other potentials, 4 ended with a saddle or a resting form over 0.1 eV lower, and 2 with one that much higher, by up to 23% of the barrier. Binding energies are less sure in proportion. The denser mesh moved 7 of them by 0.03 eV on average (9% of their size, and 0.06 eV at most), and the larger cells moved 10 by 0.04 eV (10%, and 0.14 eV at most).", "host": {"name": "Hf", "structure": "hexagonal close-packed", "space_group": "P6_3/mmc (194)", "r²SCAN lattice constants, Å": [3.199, 3.199, 5.047], "r²SCAN bulk modulus, GPa": 110, "supercell": "96 sites, at least 12.79 Å from their images"}, "values": {"migration barrier, eV": {"r²SCAN": 1.29, "PBEsol": 1.11, "RPBE": 1.14, "optB86b-vdW": 1.11}, "vacancy's formation energy, eV": {"r²SCAN": 2.52, "PBEsol": 2.35, "RPBE": 2.24, "optB86b-vdW": 2.32}, "activation energy with equilibrium vacancies, eV": {"r²SCAN": 3.19, "PBEsol": 2.98, "RPBE": 2.89, "optB86b-vdW": 2.95}, "binding energy of the lowest pair, eV": {"r²SCAN": 0.62, "PBEsol": 0.48, "RPBE": 0.5, "optB86b-vdW": 0.48}, "activation energy at a fixed concentration of vacancies, eV": {"r²SCAN": 0.67, "PBEsol": 0.63, "RPBE": 0.64, "optB86b-vdW": 0.63}, "r²SCAN binding energy of a pair 5.5 Å apart, partly with the quicker settings, eV": -0.02, "the path's highest hop that moves the guest": {"in which": "the guest moves 1.01 Å", "its top over the lowest pair, eV": {"r²SCAN": 0.12, "PBEsol": 0.07, "RPBE": 0.08, "optB86b-vdW": 0.08}}, "directions": "That barrier is for travel in all three dimensions.", "agreement": "r²SCAN, PBEsol, RPBE and optB86b-vdW put the migration barrier from 1.11 to 1.29 eV, a spread of 14% of r²SCAN's value."}, "rates": {"about": "Each is log₁₀ of a rate in s⁻¹, as ν exp(−E/kT) with that functional's energy. ν is 1.9 THz, the frequency in a sine-shaped well of the limiting hop's r²SCAN height, length and mass. That leaves out the entropy and the number of equivalent hops, which can add two or more decades, and an error of 0.1 eV is 0.75 decades at 400 °C.", "one pair's passages over the highest saddle": {"100 °C": {"r²SCAN": -5.2, "PBEsol": -2.7, "RPBE": -3.2, "optB86b-vdW": -2.7}, "400 °C": {"r²SCAN": 2.6, "PBEsol": 4.0, "RPBE": 3.7, "optB86b-vdW": 4.0}, "800 °C": {"r²SCAN": 6.2, "PBEsol": 7.1, "RPBE": 6.9, "optB86b-vdW": 7.1}}, "one guest atom's, with equilibrium vacancies": {"100 °C": {"r²SCAN": -30.9, "PBEsol": -28.0, "RPBE": -26.7, "optB86b-vdW": -27.6}, "400 °C": {"r²SCAN": -11.6, "PBEsol": -10.0, "RPBE": -9.4, "optB86b-vdW": -9.8}, "800 °C": {"r²SCAN": -2.7, "PBEsol": -1.7, "RPBE": -1.3, "optB86b-vdW": -1.6}}}, "the lowest form, in r²SCAN": {"form": "The guest lies off the sites, 0.84 Å from the nearest. Empty sites: Hf (0.8 Å from the guest), Hf (2.3 Å from the guest).", "guest's nearest atoms' distances, Å": {"Hf": [3.03, 3.03, 3.07, 3.07, 3.32, 3.32, 3.46, 3.7, 3.7, 3.81, 3.81, 3.9, 3.9]}, "guest's moment, μB": 0.0, "relaxation volume, Å³": 0.6, "atoms around the guest (x y z from it, Å)": "Hf 1.25 -2.65 -0.75; Hf 2.92 0.25 -0.75; Hf -2.24 -0.69 1.99; Hf -0.52 2.29 1.99; Hf -2.06 -2.53 -0.65; Hf 1.16 3.05 -0.65; Hf 1.22 -0.70 -3.16; Hf -3.63 0.27 -0.64"}, "the highest saddle, in r²SCAN": {"on a hop in which": "an atom of Hf moves 3.08 Å", "that atom's nearest atoms' distances, Å": {"Hf": [2.77, 2.96, 3.02, 3.11, 3.16, 3.16, 3.48, 3.56, 3.6]}, "guest's nearest atoms' distances, Å": {"Hf": [3.11, 3.12, 3.12, 3.13, 3.27, 3.29, 3.31, 3.38, 3.4, 3.41, 3.41, 3.65]}, "guest's moment, μB": 0.01, "relaxation volume, Å³": 0.6, "atoms around the guest (x y z from it, Å)": "Hf -0.11 2.02 2.35; Hf 1.53 -2.71 -0.20; Hf -1.83 -0.89 2.37; Hf 3.11 0.17 -0.32; Hf -1.81 -2.72 -0.23; Hf 1.50 -0.87 -2.80; Hf 1.44 2.97 -0.23; Hf -1.76 2.87 -0.22; Hf -0.15 1.96 -2.77; Hf -1.79 -0.84 -2.78; Hf -3.40 0.07 -0.22"}, "path": {"about": "Energies here are r²SCAN's with the quicker settings, over form A, which is the lowest with the final ones. These hops can be repeated without end, and each round advances the guest by 2.77 Å along [2 1 0] on average.", "forms": {"A": {"energy, eV": 0.0, "form": "The guest lies off the sites, 0.84 Å from the nearest. Empty sites: Hf (0.8 Å from the guest), Hf (2.3 Å from the guest)."}, "B": {"energy, eV": 0.64, "form": "The guest is on a site of Hf, 0.02 Å from its centre. Empty site: Hf (5.5 Å from the guest)."}, "C": {"energy, eV": 0.13, "form": "The guest is on a site of Hf, 0.63 Å from its centre. Empty site: Hf (2.6 Å from the guest)."}, "D": {"energy, eV": 0.6, "form": "The guest is on a site of Hf, 0.02 Å from its centre. Empty site: Hf (5.5 Å from the guest)."}, "E": {"energy, eV": 0.1, "form": "The guest lies off the sites, 1.57 Å from the nearest. Empty sites: Hf (1.6 Å from the guest), Hf (1.6 Å from the guest)."}}, "hops": [{"from": "A", "to": "B", "in which": "an atom of Hf moves 3.08 Å", "top, eV": 1.24}, {"from": "B", "to": "C", "in which": "an atom of Hf moves 3.01 Å", "top, eV": 1.26}, {"from": "C", "to": "D", "in which": "an atom of Hf moves 3.14 Å", "top, eV": 1.24}, {"from": "D", "to": "C", "in which": "an atom of Hf moves 3.14 Å", "top, eV": 1.24}, {"from": "C", "to": "E", "in which": "the guest moves 1.01 Å", "top, eV": 0.13}, {"from": "E", "to": "C", "in which": "the guest moves 1.01 Å", "top, eV": 0.13}, {"from": "C", "to": "B", "in which": "an atom of Hf moves 3.01 Å", "top, eV": 1.26}, {"from": "B", "to": "A", "in which": "an atom of Hf moves 3.08 Å", "top, eV": 1.24}]}, "run_times": ["r²SCAN relaxation of the perfect supercell, in our DFT code (96 atoms): 105 s on 16 vCPUs (AMD EPYC).", "r²SCAN single points at the full cutoff, on the fine mesh with a search for lower electronic states, and on the coarse mesh, in our DFT code, 2 runs (95 to 96 atoms): 1,105 to 1,167 s each on 32 vCPUs (AMD EPYC).", "single points in PBEsol, RPBE, optB86b-vdW, in our DFT code, 2 runs (95 to 96 atoms): 333 to 343 s each on 8 vCPUs (AMD EPYC).", "relaxations of a reference crystal or molecule in each functional, in our DFT code, 4 runs (2 to 4 atoms): 8 to 21 s each on 8 vCPUs (AMD EPYC).", "a search for forms and paths with the learned potential PET-MAD-S 1.6, which only proposes structures (95 atoms): 287 s on 8 vCPUs (Intel Xeon).", "a stretch of the search for the lowest path, which is many r²SCAN relaxations and elastic bands, in our DFT code (95 atoms): 385 s on one H100.", "r²SCAN single points at the full cutoff, on the fine mesh with a search for lower electronic states, and on the coarse mesh, in our DFT code, 7 runs (95 to 96 atoms): 50 to 136 s each on one H100.", "single points in PBEsol, RPBE, optB86b-vdW, in our DFT code, 2 runs (95 to 96 atoms): 14 to 167 s each on one H100.", "a search for single sites' forms with the learned potential PET-MAD-S 1.6, which only proposes structures, 2 runs (95 to 96 atoms): 54 to 109 s each on 4 vCPUs (AMD EPYC).", "r²SCAN relaxations of one site, in our DFT code, 2 runs (95 to 96 atoms): 364 to 387 s each on 8 vCPUs (AMD EPYC, AMD EPYC 9755)."]}